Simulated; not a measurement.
{"formula": "Ba2AcPuO6", "space_group": "P2_1/c", "property": "altermagnetism and spin splitting", "method": {"name": "r²SCAN+U (U = 1 eV on Pu)", "program": "dft", "known_error": "Its classing of a given order agreed with a second analysis for all 137 antiferromagnets in our tests, so it is as sure as the calculated order and structure."}, "notes": ["The values leave out spin–orbit coupling.", "The remaining notes are on the crystal's structure and ground state.", "The moments on plutonium are the spins alone, without the orbital moment, which opposes the spin and is usually as large or larger. The real moments on plutonium, and their order, may be quite different, or they may vanish.", "r²SCAN+U can choose the wrong magnetic order, or give one to a crystal that really has none."], "values": {"is_altermagnet": false, "largest_spin_moment_within_a_sphere_μB": 2.8, "best_other_order_less_best_altermagnet_meV_per_magnetic_atom": -1.6}, "structure": {"cell": {"a": 6.321, "b": 6.372, "c": 10.922, "beta": 124.94}, "sites": [["Ba", "4e", 0.2597, 0.0325, 0.7498], ["Ac", "2a", 0, 0, 0], ["Pu", "2d", 0.5, 0, 0.5], ["O", "4e", 0.1767, 0.0313, 0.2696], ["O", "4e", 0.279, 0.6955, 0.0474], ["O", "4e", 0.3614, 0.2295, 0.0539]], "relaxed_in": "r²SCAN+U (U = 1 eV on Pu)", "starting_structure": "a calculated one from the Alexandria database"}, "ground_state": {"method": "r²SCAN+U", "program": "dft", "energy_above_hull_meV_per_atom": 0, "magnetic_order": "antiferromagnetic"}, "notes_on_the_results": {"notes": ["In the calculated order, spins are opposed in 1/3 of the Pu–Pu pairs at 6.32 Å and in all at 6.36 Å. The real crystal's pattern can be another.", "It isn't an altermagnet, since a translation takes one spin's atoms to the other's, which makes the two spins' bands the same at every k-point. Of the orders that were searched, the best altermagnet lies 1.6 meV per Pu higher. That compares the best order of each sort on the structure and k-points of the search's rougher runs, and so leaves out what each gains by relaxing."]}}